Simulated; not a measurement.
{"step": "H2O* + O* → 2 OH*", "covered_by": "O*, 8 in the cell, or 7.5 a nm²", "face": "Rh(211)", "about": "Part of a network of reactions for the thermal atomic layer deposition of Rh on itself. The slab was cut from the crystal at rev-vdW-DF2's lattice (a = 3.811 Å), and is 8.4 Å thick, with its lowest 50% of atoms held. It has (111) terraces three atoms wide, between (100) steps. In rev-vdW-DF2's tests of this slab with Cl, CO and an adatom, a finer k-mesh than the energies' moved an energy of adsorption by up to 0.02 eV (1.3%), a wider cell (where the site was the same) by 0.006 eV (0.4%), and more held layers by 0.03 eV (1.7%), where the percentages are of those energies' mean size. The clean slab has no moment in rev-vdW-DF2, but r²SCAN+rVV10 has a magnetic state that is 2 meV an atom lower, which isn't used.", "method": "Plane-wave PAW DFT in our DFT code. rev-vdW-DF2 made the structures and vibrations, from starts that learned potentials proposed, and r²SCAN+rVV10, optB88-vdW and RPBE are single points on those structures. optB88-vdW is close kin to rev-vdW-DF2, so their agreement shows little. RPBE has no dispersion, so it binds large fragments too weakly, to the slab and to each other. A star marks what is adsorbed. Energies are electronic, with no zero-point energy unless they say so. PET-MAD ran with D3 dispersion. The slab is Rh72, with its lowest 36 atoms held, in a cell of 1.07 nm² by 22.5 Å, with a dipole correction. Its k-mesh is 2×2 shifted for structures and 3×3 for energies, which are extrapolated from a Gaussian smearing of 0.2 eV. Each energy had a search for lower electronic states. rev-vdW-DF2's also tested for a magnet, and the other methods have spin only where it found one. In a bond or a structure the slab's atoms are marked (s) and the layer's (l), and z is from the slab's highest atom under the layer alone. Atoms count as bonded within 1.22 times the sum of their covalent radii plus 0.1 Å, and hollows of different stacking aren't told apart. Wavenumbers are with the slab held still, so by the reduced mass the stretch of a bond to one of its atoms is too low, by up to about half where that atom is much the lighter. The layer is held still too, so the stretch of a heavy atom's bond to one of its light atoms can be several times too low. The layer's copies are spectators, and whatever the equation names is added to them. Every structure has that same count, which stay whole on the slab but are arranged anew, and its energy is taken against the layer alone, as its own search arranged it, which needn't be the lowest way. What is added can squeeze the spectators into the rest of a small cell, which can cost more than on a wide face at this coverage. Only a metal atom that is added, bare or in a complex, may bond to spectators, and not if one of its ligands is their like. Any other bond to one counts as another species, and so as another step. Whether such a layer would form, or last at a process's temperature, isn't tested here. Each reactant and product is at its lowest found, in a cell of its own with the whole layer.", "the_layer_alone_in_rev-vdW-DF2": {"copies_by_their_bonds": {"O to 3 Rh": 8}}, "search": "The learned potential PET-MAD began 18 scans and 40 guesses with the bonds half made, tried tops in 64 further arrangements of the spectators, and refined the lowest. DFT tried 3 of its lowest paths, and a lower one may exist. Moves between sites, of the spectators too, are taken to be faster than the step.", "known_errors": ["Against 15 barriers of small molecules on Ru, Rh, Ir and NiAl, derived from measurements (three are those of functionals that match molecular beams, one of them RPBE), the mean absolute error was 0.41 eV (46% of the mean size) in rev-vdW-DF2, 0.50 (55%) in r²SCAN+rVV10, 0.35 (39%) in optB88-vdW and 0.16 (18%) in RPBE. On average rev-vdW-DF2 put the 7 from the gas 0.56 eV (77%) too low, the 5 splittings on the surface 0.29 eV (31%) too low and the 3 recombinations 0.28 eV (22%) too high. In rev-vdW-DF2, 29 differences between them of over 0.2 eV (0.87 on average) were 58% off, and 86% had the right sign. So rev-vdW-DF2 missed our pass mark (0.2 eV and 25%, with differences under 50% off and 85% right in sign). RPBE met it. Trends between faces are barely tested. No measured case had a halogen, a precursor or a large ligand, or was on Mo or a silicide.", "That check is of clean faces. Among spectators only two values were checked, water's binding among O on Ru and CO's barrier to burning among O on Rh (with 0.44 of a layer, against the measured 0.5), and the mean absolute error was 0.18 eV (20% of the mean size) in rev-vdW-DF2, 0.33 (37%) in r²SCAN+rVV10, 0.18 (21%) in optB88-vdW and 0.27 (30%) in RPBE. These are too few for a pass.", "A lower arrangement may exist. A fragment that is no step's reactant has seldom had such a start.", "Of 161 random states and tops on covered faces, a search twice as long from another seed found one lower by over 0.1 eV for 29 (18%), by 1.12 eV at most, and only a higher one for 25. It found one for 1 of the 2 that had none.", "In 14 random cases with no spin in the narrower cells, VASP's r²SCAN+rVV10 gave the saddles' heights over their two ends within 0.008 eV of this program's on average (1.0% of their mean size), and 0.04 eV at worst."], "outcome": "The top is a saddle that was converged on DFT's forces, with a negative curvature along its mode. DFT relaxations from its two sides gave the structures before and after it. Those could stop at 0.05 eV/Å, so either may be a shelf and no true minimum.", "top_above_the_reactants_eV": {"covered": {"rev-vdW-DF2": 0.17, "r²SCAN+rVV10": 0.16, "optB88-vdW": 0.21, "RPBE": 0.31, "range": "0.15 eV, 71% of their mean size (0.05 eV without RPBE)"}, "clean": {"rev-vdW-DF2": 0.07, "r²SCAN+rVV10": 0.03, "optB88-vdW": 0.06, "RPBE": 0.27}}, "top_above_the_products_eV": {"covered": {"rev-vdW-DF2": 0.89, "r²SCAN+rVV10": 1.01, "optB88-vdW": 0.92, "RPBE": 0.92, "range": "0.12 eV, 13% of their mean size (0.12 eV without RPBE)"}, "clean": {"rev-vdW-DF2": 0.68, "r²SCAN+rVV10": 0.75, "optB88-vdW": 0.68, "RPBE": 0.8}}, "reaction_energy_eV": {"covered": {"rev-vdW-DF2": -0.72, "r²SCAN+rVV10": -0.85, "optB88-vdW": -0.71, "RPBE": -0.61, "range": "0.24 eV, 33% of their mean size (0.14 eV without RPBE)", "signs": "agree"}, "clean": {"rev-vdW-DF2": -0.6, "r²SCAN+rVV10": -0.72, "optB88-vdW": -0.62, "RPBE": -0.54}}, "rise_of_the_top_from_the_clean_face_eV": {"rev-vdW-DF2": 1.2, "r²SCAN+rVV10": 1.26, "optB88-vdW": 1.29, "RPBE": 1.24, "range": "0.09 eV, 7% of their mean size (0.09 eV without RPBE)", "signs": "agree"}, "rates": {"about": "By transition-state theory, at kT/h over the highest in free energy of the top and the two sides, with no tunnelling, diffusion or count of equivalent paths. Where two fragments meet, a constant is per site, and is to be multiplied by both coverages. The adsorbate's atoms vibrate harmonically on a rigid slab, with imaginary modes and those under 50 cm⁻¹ raised to that, which understates the entropy of what is loosely bound. They leave out the layer's own vibrations and the entropy of its arrangements.", "°C": [200, 300, 400], "forward": {"rev-vdW-DF2_zero_point_change_to_the_top_eV": -0.1, "rev-vdW-DF2_prefactor_over_the_top_at_300_°C_per_s": "1.2e+12", "log10_rate_constant_per_s": {"rev-vdW-DF2": [11.3, 11.5, 11.5], "r²SCAN+rVV10": [11.4, 11.5, 11.6], "optB88-vdW": [10.9, 11.1, 11.2], "RPBE": [9.9, 10.2, 10.5], "range": [1.5, 1.3, 1.1], "range_without_RPBE": [0.5, 0.4, 0.4]}}, "backward": {"rev-vdW-DF2_zero_point_change_to_the_top_eV": -0.11, "rev-vdW-DF2_prefactor_over_the_top_at_300_°C_per_s": "5.0e+12", "log10_rate_constant_per_s": {"rev-vdW-DF2": [4.4, 5.8, 6.9], "r²SCAN+rVV10": [3.1, 4.8, 6.0], "optB88-vdW": [4.1, 5.6, 6.7], "RPBE": [4.1, 5.6, 6.7], "range": [1.3, 1.0, 0.9], "range_without_RPBE": [1.3, 1.0, 0.9]}}}, "in_rev-vdW-DF2": {"apart": {"H2O*": "O to 1 Rh", "O*": "O to 3 Rh", "OH*": "O to 2 Rh"}, "along_the_path": {"before": {"eV_against_the_top_on_the_structures_mesh": -0.19, "parting_O1–H3_Å": 1.0, "forming_H3–O4_Å": 1.72, "bonded": "O to 1 Rh; O to 2 Rh"}, "top": {"eV_against_the_top_on_the_structures_mesh": 0.0, "parting_O1–H3_Å": 1.3, "forming_H3–O4_Å": 1.15, "bonded": "O to 1 Rh; O to 2 Rh"}, "after": {"eV_against_the_top_on_the_structures_mesh": -0.02, "parting_O1–H3_Å": 1.51, "forming_H3–O4_Å": 1.05, "bonded": "O to 1 Rh; O to 2 Rh"}}, "at_the_top": {"bonds_to_the_slab_Å": {"O1–Rh(s)": [2.07], "O4–Rh(s)": [1.95, 2.03]}, "own_bonds_Å": {"O1–H2": 0.98, "H3–O4": 1.15}, "bader_charge_e": -0.75, "bader_charges_e": {"O1": -1.03, "H2": 0.55, "H3": 0.61, "O4": -0.88}, "work_function_eV": {"the_layer_alone": 5.71, "with_it": 6.06}, "wavenumbers_cm-1": "590i 119 174 345 423 475 552 745 867 1237 1478 3627", "to_the_nearest_spectators_Å": ["O4–O(l) 3.06", "O1–O(l) 3.07", "H2–O(l) 3.47"], "structure_Å": "O1 0.00 0.00 1.33; H2 -0.06 0.97 1.35; H3 1.14 -0.45 0.89; O4 1.93 -1.14 0.42; Rh(s) -1.24 -0.78 -0.13; Rh(s) 2.15 -0.87 -1.58; Rh(s) 0.77 -2.61 -0.11; O(l) 4.90 -1.75 0.01; O(l) -2.95 -0.67 0.82; O(l) -0.37 4.34 0.56"}}, "run_times": ["a search for a fragment's layers with the learned potential PET-MAD (97 atoms): 5,657 s on 16 vCPUs (AMD EPYC).", "anneals by molecular dynamics, and relaxations with a learned potential, and not DFT (80 atoms): 47 s on one shared H100.", "relaxations with a learned potential, and not DFT (80 atoms): 1 s on one shared H100.", "rev-vdW-DF2 relaxation of a slab in our DFT code, 5 runs (80 atoms): 91 to 134 s each on 16 vCPUs (AMD EPYC, Intel Xeon).", "rev-vdW-DF2 single point on a slab in our DFT code, with a search for lower electronic states, 4 runs (80 to 84 atoms): 35 to 693 s each on 16 vCPUs (AMD EPYC, Intel Xeon).", "a search for a fragment's poses with the learned potential PET-MAD (75 atoms): 147 s on 16 vCPUs (AMD EPYC).", "a search for a step's saddles with the learned potential PET-MAD, 2 runs (76 to 84 atoms): 952 to 1,843 s each on 16 vCPUs (AMD EPYC).", "a search for a fragment's poses among spectators with the learned potential PET-MAD (83 atoms): 305 s on 16 vCPUs (Intel Xeon).", "rev-vdW-DF2 search for a saddle and its ends in our DFT code, with the learned potential PET-MAD choosing the steps (84 atoms): 792 s on 16 vCPUs (Intel Xeon).", "r²SCAN+rVV10 single point on a slab in our DFT code, with a search for lower electronic states, 2 runs (80 to 84 atoms): 164 to 190 s each on 16 vCPUs (AMD EPYC).", "optB88-vdW single point on a slab in our DFT code, with a search for lower electronic states, 2 runs (80 to 84 atoms): 43 to 51 s each on 16 vCPUs (AMD EPYC).", "RPBE single point on a slab in our DFT code, with a search for lower electronic states, 2 runs (80 to 84 atoms): 35 to 87 s each on 16 vCPUs (AMD EPYC).", "rev-vdW-DF2 force constants of an adsorbate by finite differences in our DFT code (84 atoms): 393 s on 16 vCPUs (AMD EPYC)."]}